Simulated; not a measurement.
{"formula": "Ag2ZnGeS4", "space_group": "I-4", "property": "piezoelectric response", "method": {"name": "r²SCAN, from the Berry phases and stresses of strained cells, the Born charges and the vibrations at Γ, at 0 K", "program": "dft", "known_error": "In our tests of r²SCAN on three crystals like wurtzite, d₃₃ was 2 to 20% from the measured one, and a soft crystal's coefficients, or those whose electrons' and atoms' parts largely cancel, can be much further off."}, "notes": ["The coefficients are the independent ones of one domain, in Voigt's notation, with x along a and y in the plane of a and b. e is for a held strain, and d for a free crystal.", "The remaining notes are on the crystal's structure and ground state.", "r²SCAN puts Cu's and Ag's filled d levels too high, so such a compound's gap is typically 0.6 to 1.1 eV too narrow, and can close."], "structure": {"cell": {"a": 5.744, "c": 10.411}, "sites": [["Ag", "2a", 0, 0, 0], ["Ag", "2c", 0, 0.5, 0.25], ["Zn", "2b", 0, 0, 0.5], ["Ge", "2d", 0, 0.5, 0.75], ["S", "8g", 0.2101, 0.2598, 0.6275]], "relaxed_in": "r²SCAN", "starting_structure": "a calculated one from the Materials Project"}, "values": {"largest_longitudinal_e_C_per_m2": 0.33, "largest_longitudinal_d_pC_per_N": 7.4, "largest_shear_d_pC_per_N": 16.7, "size_of_hydrostatic_d_pC_per_N": 0.0, "largest_longitudinal_g_mV_m_per_N": 86.2, "largest_thickness_coupling_k2_percent": 1.3, "largest_shear_thickness_coupling_k2_percent": 6.8, "largest_clamped_film_e31f_C_per_m2": 0.4, "largest_harvesting_figure_GPa": 2.0, "e_C_per_m2": {"e14": 0.36, "e15": -0.03, "e31": -0.03, "e36": 0.15}, "d_pC_per_N": {"d14": 16.6, "d15": -1.2, "d31": -1.1, "d36": 4.9}, "elastic_constants_GPa": {"C11": 86.1, "C12": 59.0, "C13": 57.7, "C33": 76.0, "C44": 21.5, "C66": 30.2, "C16": -0.5}}, "ground_state": {"method": "r²SCAN", "program": "dft", "energy_above_hull_meV_per_atom": 0, "magnetic_order": "none"}, "notes_on_the_results": {"notes": ["The longitudinal e is largest in size along (x, y, z) = (0.55, 0.60, 0.58), at +0.33 C/m². Of that, −0.65 comes from the electrons with the atoms held, and +0.98 from the atoms' shifts.", "A plate's most nearly longitudinal thickness vibration has a coupling k² of up to 1.3%, with the plate's normal along (x, y, z) = (0.53, 0.59, 0.60). Along it, the static permittivity with the cell held is 9.2, and the stiffness against stretching is 98 GPa. A shear thickness vibration's k² is up to 6.8%, with the normal along (x, y, z) = (0.68, 0.73, 0.00).", "In a film that its substrate holds in the plane, the transverse coefficient e₃₁,f, which is the charge on its faces for a stretch in the plane, is up to 0.40 C/m² in size, with the film's normal along (x, y, z) = (0.51, 0.61, 0.61). The harvesting figure e₃₁,f²/ε is up to 2.0 GPa, with the normal along (x, y, z) = (0.51, 0.60, 0.61), where the film's relative permittivity is 9.3.", "In size, the largest longitudinal d is 7.4 pC/N, along (x, y, z) = (0.54, 0.61, 0.58). The largest voltage coefficient g of a plate with electrodes on its faces, which is d over the free crystal's permittivity, both along its normal, is 86.2 mV m/N, along (x, y, z) = (0.54, 0.61, 0.59). The largest shear coefficient of any cut is 16.7 pC/N in size, with the field along (x, y, z) = (0.68, 0.73, 0.00), and the shear in a plane that contains the field. The crystal isn't polar, so an equal pressure on all sides gives no polarisation."]}, "run_times": {"this_property": ["r²SCAN DFPT Γ-point phonons, permittivity and Born charges with their ground state (8 atoms, 128 k-points, 128-point k-mesh for the field's response in a reduced basis): 2.5 min on 16 vCPUs (AMD EPYC).", "r²SCAN single point with Berry-phase polarisation, 5 runs (8 atoms, 6×6×6 k-mesh): 44 to 95 s each on 4 vCPUs (Intel Xeon), summing to 6.1 min.", "Together these used 64 vCPU-minutes."]}}